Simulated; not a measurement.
{"formula": "CuGa4AlTe8", "space_group": "P-42m", "property": "band gap", "method": {"name": "HSE06, without phonons or spin–orbit coupling, but for the values that name the coupling", "program": "dft", "known_error": "In our tests on 80 compounds of Cu or Ag, HSE06 missed the measured gap by 0.35 eV on average, and was usually too narrow."}, "notes": ["The change that spin–orbit coupling makes to the gap is from HSE06 made self-consistent with it.", "The remaining notes are on the crystal's structure and ground state.", "The ground state's two gaps alone don't show whether spin–orbit coupling has inverted the bands."], "values": {"band_gap_eV": 0.96, "gap_type": "direct", "valence_top_at": "Γ", "conduction_bottom_at": "Γ", "least_direct_gap_eV": 0.96, "band_gap_with_spin_orbit_eV": 0.72, "least_direct_gap_with_spin_orbit_eV": 0.72}, "structure": {"cell": {"a": 5.908, "c": 11.949}, "sites": [["Cu", "1a", 0, 0, 0], ["Ga", "4m", 0, 0.5, 0.2434], ["Al", "1b", 0.5, 0.5, 0.5], ["Te", "4n", 0.2321, 0.2321, 0.3837], ["Te", "4n", 0.261, 0.261, 0.887]], "relaxed_in": "r²SCAN+rVV10", "starting_structure": "a calculated one, made by putting other elements into a structure from the Materials Project or the Crystallography Open Database and relaxing it with the learned potential PET-OMat"}, "ground_state": {"method": "r²SCAN+rVV10", "program": "dft", "energy_above_hull_meV_per_atom": 8, "band_gap_eV": 0.51, "band_gap_with_spin_orbit_eV": 0.33, "magnetic_order": "none"}, "run_times": {"this_property": ["HSE06 single point with band energies, 3 runs (14 atoms): from 30 s (8 k-points, bands at 5 k-points) to 51 s (75 k-points, bands at 5 k-points) on 16 vCPUs (AMD EPYC), summing to 2.0 min.", "HSE06 single point, 3 runs (14 atoms): from 16 s (8 k-points) to 37 s (75 k-points) on 16 vCPUs (AMD EPYC), summing to 74 s.", "HSE06+SOC single point with band energies (14 atoms, 32 k-points, bands at 1 k-point): 2.2 min on 32 vCPUs (AMD EPYC).", "Together these used 2.0 vCPU-hours."]}}